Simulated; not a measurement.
{"formula": "ErAgSi", "space_group": "P-62m", "property": "relaxed structure and formation energy", "method": {"name": "r²SCAN", "program": "our DFT code", "known_error": "On compounds of trivalent lanthanides with 4f in the core in our tests, it missed measured volumes by 1.5% and five formation enthalpies by 0.1 eV per atom on average. Its competing phases and elements may have used one too. Put on one zero, their energies agreed within 0.13 meV per atom in nine of ten, but about one magnetic run in fifty ended in another state."}, "notes": ["A learned potential took the relaxation's first steps, and DFT finished it. No distortion of lower symmetry was looked for, except any that an order of spins or orbitals brings, so the crystal may be unstable against one.", "The hull is built from a list of measured and predicted phases of these elements, in the same method. Most of those were relaxed by a learned potential and then loosely by DFT, which in a few left the potential's cell as it was.", "The states at the Fermi level are averaged over about 0.1 eV.", "A label such as Si1 counts that element's sites, in the structure's order.", "Er is calculated as trivalent, with its 4f electrons held in the core, so their moment and levels are left out. Its PAW file is pslibrary's, regenerated with an added f projector that was set by agreement with VASP."], "values": {"formation_energy_eV_per_atom": -0.636, "energy_above_hull_meV_per_atom": 0, "band_gap_eV": 0.0, "states_at_fermi_level_per_eV_per_atom": 0.13, "unenhanced_sommerfeld_coefficient_mJ_per_K2_per_mol_of_atoms": 0.3, "density_g_per_cm3": 8.65, "volume_Å3_per_atom": 19.4, "magnetic_order_without_4f_moments": "none", "dimensions_of_bonding": 3, "is_polar": false, "nearest_neighbours_Å": {"Ag–Si": 2.66, "Er–Si": 2.91}, "neighbours": {"Er": "5 Si (1 at 2.91 and 4 at 2.95 Å), 6 Ag (2 at 3.10 and 4 at 3.28 Å) and 4 Er at 3.63 Å", "Ag": "4 Si (2 at 2.66 and 2 at 2.71 Å), 2 Ag at 3.03 Å and 6 Er (2 at 3.10 and 4 at 3.28 Å)", "Si1": "6 Ag at 2.71 Å and 3 Er at 2.91 Å", "Si2": "3 Ag at 2.66 Å and 6 Er at 2.95 Å"}, "lowest_mixture_of_other_formulas": [{"formula": "ErSi", "space_group": "Pnma", "share_of_atoms": 0.667, "formation_energy_eV_per_atom": -0.891, "structure_is_from": "the Materials Project"}, {"formula": "Ag", "share_of_atoms": 0.333}], "energy_above_that_mixture_meV_per_atom": -42}, "structure": {"cell": {"a": 6.975, "c": 4.144}, "sites": [["Er", "3f", 0.4179, 0, 0], ["Ag", "3g", 0.7489, 0, 0.5], ["Si", "1a", 0, 0, 0], ["Si", "2d", "1/3", "2/3", 0.5]], "relaxed_in": "r²SCAN", "before_relaxation": {"source": "a calculated one from the Materials Project", "space_group": "P-62m", "cell": {"a": 6.965, "c": 4.156}, "sites": [["Er", "3f", 0.4191, 0, 0], ["Ag", "3g", 0.7497, 0, 0.5], ["Si", "1a", 0, 0, 0], ["Si", "2d", "1/3", "2/3", 0.5]]}}, "measured": ["The measured magnetic order is antiferromagnetic, by neutron diffraction, on a polycrystal, at low temperature (Baran et al., Journal of Magnetism and Magnetic Materials, 2000). The calculation holds the 4f electrons of Er in the core, and so leaves out their moments.", "The measured Néel temperature is 2.6 K, by neutron diffraction, on a polycrystal (Baran et al., Journal of Magnetism and Magnetic Materials, 2000). The calculation holds the 4f electrons of Er in the core, and so leaves out their moments.", "A real order can be non-collinear, or repeat over a longer distance than any of the few arrangements that are calculated."], "notes_on_the_results": {"notes": ["The formation energy is relative to hcp Er (with weak ferromagnetic 5d moments in r²SCAN; another order or stacking of that metal may lie slightly lower), fcc Ag and diamond Si.", "Learned potentials relaxed some other structures of this formula and put them higher, and DFT didn't calculate them, so one may still be lower. The nearest are in space groups P6_3/mmc and P6_3mc, and are estimated to lie about 35 and 40 meV per atom higher.", "The relaxed crystal is itself among the listed phases, one from the Materials Project, and the Materials Project or the COD lists a sample in its space group.", "Formation energies here have false steps from one lanthanide to the next. The energy above the hull mostly cancels these steps. These calculations overstate the lanthanides' contraction. In our r²SCAN tests against measured cells, insulators' volumes were typically 2% too large with Pr or Nd and 1 to 2% too small with Dy to Tm, against 0.5% too large with Y, La or Lu.", "No lower state came from starting with parallel spins.", "It has no gap, as the valence and conduction bands overlap, by at least 0.31 eV.", "In r²SCAN the crystal came out without moments, but a metal with much Er can have a lower state with weak 5d moments, as the element has. Its formation energy, and any height above the hull, would then be slightly too high."]}, "run_times": {"relaxation_and_ground_state": ["The learned potential PET-OMat, first guess at the structure, which DFT may not use (9 atoms): 11 s on 4 vCPUs (AMD EPYC).", "Our DFT code, r²SCAN single point, 5 runs (9 atoms): from 9 s (225 k-points, light settings) to 19 s (588 k-points) on 4 vCPUs (AMD EPYC), summing to 77 s.", "Our DFT code, r²SCAN relaxation (9 atoms, 243 k-points, 4 steps): 17 s on 4 vCPUs (AMD EPYC).", "Our DFT code, r²SCAN relaxation (9 atoms, 588 k-points, 4 steps): 9 s on 16 vCPUs (AMD EPYC).", "Our DFT code, r²SCAN single point with band energies, 2 runs (9 atoms, 360 k-points): 10 s (bands at 134 k-points) and 15 s (bands at 371 k-points) on 16 vCPUs (AMD EPYC).", "Our DFT code, r²SCAN single point with band energies (9 atoms, 360 k-points, bands at 17 k-points): 17 s on 4 vCPUs (AMD EPYC).", "Together these used 17 vCPU-minutes."]}}